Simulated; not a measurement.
{"formula": "K3Ta2AsS11", "space_group": "Cc", "property": "electric field gradients and quadrupole couplings", "method": {"name": "r²SCAN", "program": "dft", "known_error": "In our tests on 74 crystals, 83 quadrupole couplings of various elements lay typically 10% from the measured ones, and within 25% four times in five, though small ones can be far off."}, "notes": ["The gradients are for atoms at rest. Vzz is the tensor's principal value of largest size. A coupling is the size of eQVzz/h, for the isotope's tabulated quadrupole moment Q (Stone, IAEA, INDC(NDS)-0833, 2021). A site's number counts its element's sites in the structure's order.", "Spin–orbit coupling is left out, which can move the gradients at and beside Ta. In our tests it moved some heavy elements' by next to nothing, and Bi's in Bi₂Se₃ by over half.", "The remaining notes are on the crystal's structure and ground state.", "The gap in r²SCAN is typically 20 to 30% too narrow, by our tests."], "caution": "Some of these results are doubtful; see the notes after them.", "values": {"sites": {"K1": {"Vzz_1e21_V_per_m2": 0.48, "asymmetry": 0.83, "isotope": "39K", "quadrupole_coupling_size_MHz": 0.693, "highest_NQR_line_MHz": 0.384}, "K2": {"Vzz_1e21_V_per_m2": -1.76, "asymmetry": 0.57, "isotope": "39K", "quadrupole_coupling_size_MHz": 2.57, "highest_NQR_line_MHz": 1.35}, "K3": {"Vzz_1e21_V_per_m2": -1.73, "asymmetry": 0.61, "isotope": "39K", "quadrupole_coupling_size_MHz": 2.52, "highest_NQR_line_MHz": 1.34}, "Ta1": {"Vzz_1e21_V_per_m2": -5.24, "asymmetry": 0.92, "isotope": "181Ta", "quadrupole_coupling_size_MHz": 402, "highest_NQR_line_MHz": 78.3}, "Ta2": {"Vzz_1e21_V_per_m2": 11.4, "asymmetry": 0.34, "isotope": "181Ta", "quadrupole_coupling_size_MHz": 872, "highest_NQR_line_MHz": 185}, "As": {"Vzz_1e21_V_per_m2": -19.5, "asymmetry": 0.39, "Vzz_axis": "at 57° to its shortest bond (to S)", "isotope": "75As", "quadrupole_coupling_size_MHz": 146, "highest_NQR_line_MHz": 75.0}, "S1": {"Vzz_1e21_V_per_m2": -3.15, "asymmetry": 0.54, "isotope": "33S", "quadrupole_coupling_size_MHz": 5.28, "highest_NQR_line_MHz": 2.77}, "S2": {"Vzz_1e21_V_per_m2": 23.9, "asymmetry": 0.5, "isotope": "33S", "quadrupole_coupling_size_MHz": 40.1, "highest_NQR_line_MHz": 20.9}, "S3": {"Vzz_1e21_V_per_m2": 15.8, "asymmetry": 0.67, "isotope": "33S", "quadrupole_coupling_size_MHz": 26.6, "highest_NQR_line_MHz": 14.3}, "S4": {"Vzz_1e21_V_per_m2": -3.59, "asymmetry": 0.36, "isotope": "33S", "quadrupole_coupling_size_MHz": 6.02, "highest_NQR_line_MHz": 3.07}, "S5": {"Vzz_1e21_V_per_m2": 22.1, "asymmetry": 0.4, "isotope": "33S", "quadrupole_coupling_size_MHz": 37.0, "highest_NQR_line_MHz": 19.0}, "S6": {"Vzz_1e21_V_per_m2": 22.7, "asymmetry": 0.59, "isotope": "33S", "quadrupole_coupling_size_MHz": 38.0, "highest_NQR_line_MHz": 20.1}, "S7": {"Vzz_1e21_V_per_m2": 20.7, "asymmetry": 0.47, "isotope": "33S", "quadrupole_coupling_size_MHz": 34.7, "highest_NQR_line_MHz": 18.0}, "S8": {"Vzz_1e21_V_per_m2": 23.7, "asymmetry": 0.53, "isotope": "33S", "quadrupole_coupling_size_MHz": 39.7, "highest_NQR_line_MHz": 20.8}, "S9": {"Vzz_1e21_V_per_m2": 20.4, "asymmetry": 0.27, "isotope": "33S", "quadrupole_coupling_size_MHz": 34.3, "highest_NQR_line_MHz": 17.4}, "S10": {"Vzz_1e21_V_per_m2": 15.3, "asymmetry": 0.47, "isotope": "33S", "quadrupole_coupling_size_MHz": 25.7, "highest_NQR_line_MHz": 13.3}, "S11": {"Vzz_1e21_V_per_m2": 15.0, "asymmetry": 0.58, "isotope": "33S", "quadrupole_coupling_size_MHz": 25.1, "highest_NQR_line_MHz": 13.2}}}, "structure": {"cell": {"a": 14.444, "b": 12.679, "c": 9.607, "beta": 99.81}, "sites": [["K", "4a", 0, 0.0661, 0], ["K", "4a", 0.1236, 0.413, 0.7592], ["K", "4a", 0.2455, 0.0709, 0.6598], ["Ta", "4a", 0.1998, 0.23, 0.2801], ["Ta", "4a", 0.3892, 0.2914, 0.098], ["As", "4a", 0.4626, 0.1496, 0.8344], ["S", "4a", 0.0368, 0.1667, 0.6865], ["S", "4a", 0.0974, 0.3024, 0.0721], ["S", "4a", 0.1176, 0.3488, 0.4263], ["S", "4a", 0.1327, 0.0803, 0.3324], ["S", "4a", 0.2048, 0.2047, 0.0263], ["S", "4a", 0.3028, 0.4562, 0.0386], ["S", "4a", 0.3077, 0.4066, 0.2444], ["S", "4a", 0.3315, 0.2506, 0.4795], ["S", "4a", 0.3668, 0.1666, 0.3103], ["S", "4a", 0.4001, 0.3104, 0.844], ["S", "4a", 0.4066, 0.0993, 0.0324]], "relaxed_in": "r²SCAN", "starting_structure": "a measured one from the Crystallography Open Database"}, "ground_state": {"method": "r²SCAN", "program": "dft", "energy_above_hull_meV_per_atom": 0, "magnetic_order": "none"}, "notes_on_the_results": {"notes": ["By Löwdin's projections, As's p orbital along the axis of Vzz holds 1.18 electrons, and the two across it 0.83 each on average. These counts move charge from anions to cations, so they compare only between sites with like neighbours, and to about 0.03 electron. In our tests such counts followed large changes of a gradient, but not always those of about 10%.", "Where the asymmetry is near 1, Vzz's sign and axis say little.", "The remaining notes are on the crystal's structure and ground state.", "Its volume ends 5% larger than in the measured structure from which it began, which is beyond the usual error."]}, "run_times": {"this_property": ["r²SCAN single point with electric field gradients (34 atoms, 48 k-points): 30 s on 16 vCPUs (AMD EPYC).", "r²SCAN single point (34 atoms, 48 k-points): 42 s on 16 vCPUs (AMD EPYC).", "Together these used 19 vCPU-minutes."]}}